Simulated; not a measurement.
{"formula": "Sc6Ag2Al", "space_group": "Immm", "property": "magnetic ground state among collinear orders", "method": {"name": "r²SCAN", "program": "dft", "known_error": "On metals with no moment on V to Ni or in an f shell in our tests, it told rightly whether a magnet has a net moment or is an antiferromagnet in 4 of 7, gave moments to 7 of 18 that have no magnetic order, and made weak magnets' moments several times too large. Its competing phases and elements may have used any of our builds. Put on one zero, their energies agreed within 0.13 meV per atom in nine of ten, but about one magnetic run in fifty ended in another state."}, "notes": ["The moments are spins alone, and a site's is that within a sphere whose radius is about 0.4 of its atom's shortest bond.", "A label such as Sc1 counts that element's sites, in the structure's order."], "caution": "Some of these results are doubtful; see the notes after them.", "structure": {"cell": {"a": 8.988, "b": 9.391, "c": 9.424}, "sites": [["Sc", "8l", 0, 0.1751, 0.2288], ["Sc", "8m", 0.3202, 0, 0.2711], ["Sc", "8n", 0.3006, 0.2479, 0], ["Ag", "4e", 0.1501, 0, 0], ["Ag", "4g", 0, 0.3593, 0], ["Al", "2b", 0, 0.5, 0.5], ["Al", "2c", 0.5, 0.5, 0]], "relaxed_in": "r²SCAN", "starting_structure": "a calculated one from the Alexandria database"}, "values": {"magnetic_order": "ferromagnetic", "kind_of_order_is_decided_in_this_method": false, "net_moment_μB_per_formula_unit": 0.63, "magnetisation_T": 0.037, "site_moments_μB": {"Sc1": 0.07, "Sc2": 0.07}, "spin_polarisation_at_fermi_level_percent": -3, "list_of_orders": [{"order": "parallel spins", "energy_meV_per_magnetic_atom": 0}, {"order": "no moments", "energy_meV_per_magnetic_atom": 2.1}]}, "ground_state": {"method": "r²SCAN", "program": "dft", "energy_above_hull_meV_per_atom": 73}, "notes_on_the_results": {"notes": ["By their coarse meshes of k-points, the list's energies can be several meV off.", "The polarisation is averaged over about 0.1 eV, and is negative since it favours the minority spin.", "The magnetic order is undecided, since the lowest states are too close to rank with confidence. One of them has no moments, and the values are for another. DFT often gives a metal weak moments that the real one lacks, so this one's may not be real.", "No state is clearly lower than this one, of those found from eight collinear starts. The list's distances and energies, per magnetic atom, are from rougher runs with fewer k-points, on the structure relaxed from parallel spins. With the full k-points, and relaxed only where that promised a gain, the best other state lies 1.7 meV per magnetic atom higher. One rougher run, whose opposed spins are slight within the atomic spheres, ended 1.0 meV per magnetic atom below parallel spins, and isn't counted among the other states. The atoms that count as magnetic here are 2/3 of the Sc."]}}